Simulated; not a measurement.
{"material": "amorphous SiO₂/largely crystalline HfO₂ with an oxide layer of 50% Hg and 50% La", "family": "dipole layers between amorphous silica and largely crystalline hafnia", "design": {"dopant": "La", "codopant": "Hg", "share": 50}, "added_cations_1e14_per_cm2": {"Hg": 3.63, "La": 3.63}, "method": "Learned potentials made this structure. NEP89 quenched the two films, and PET-MAD relaxed them, and then, with every mass set to 25 u, melted the middle of the stack at 5000 K, held it at 3200 K for 4.5 ps, cooled it to 1400 K in 9 ps and then to 100 K, and relaxed it. r²SCAN at 500 eV (PAW, Γ point, dipole correction) then relaxed it for up to 12 steps, towards 0.12 eV/Å. Atoms tagged 0 stayed where the potentials put them, and those tagged 2 moved as one body. The undoped stacks' and crystalline oxides' values were calculated beforehand in the DFT code, with the same PAW files. A threshold shift is the vacuum step of a blank, which is the same stack with a layer of HfO₂, less this stack's.", "check_against_measurements": "This method missed its check: for six elements, differences between mean shifts were 0.32 V off, where 0.25 was allowed and predicting no change gives 0.44. That supports a large change's direction, and not its size. The other quantities are unchecked. No measured shift was compared for Hg.", "limits": "There is no silicon channel, gate metal or fixed charge, and the layer was put at the interface by hand. The potentials have no explicit long-range electrostatics. PET-MAD's energies favour large dipoles more than r²SCAN's do, so it probably exaggerates differences between layers. The slab's free faces can set its gap. The melt's height is fixed by an assumed volume for each oxide, which the added thickness mostly repeats.", "note": "This is one small glass. Its step scatters from glass to glass by 0.6 to 1.2 V, depending on the layer, so only the mean of many is a prediction. A state's shares are as the DFT code divides it among the atoms, and another division would give other shares.", "zero_of_the_shifts": "The blank only adds HfO₂ to HfO₂, which should shift nothing, yet its vacuum step lies 0.26 ± 0.05 V from that of the stack with no layer, for an unknown cause. So the zero of these shifts is unsure by about that much, and those from the blank were mostly more negative than the measured ones.", "r2SCAN": {"vacuum_step_hafnia_less_silica_eV": -1.618, "slab_gap_eV": 0.482, "highest_filled_state_shares": {"O": 0.95, "Si": 0.04, "Hf": 0.0, "Hg": 0.01, "La": 0.0}, "lowest_empty_state_shares": {"O": 0.69, "Si": 0.02, "Hf": 0.01, "Hg": 0.27, "La": 0.02}, "threshold_shift_V": -0.288, "largest_force_left_eV_per_angstrom": 0.368, "dopants": {"Hg": {"effective_coordination_number": 2.26, "oxygen_bond_angstrom": 2.109, "share_of_its_oxygens_on_Si": 0.75, "share_of_its_oxygens_on_Hf": 0.25}, "La": {"effective_coordination_number": 5.33, "oxygen_bond_angstrom": 2.423, "share_of_its_oxygens_on_Si": 0.38, "share_of_its_oxygens_on_Hf": 0.76}}, "Si_O_Si_bridges": 41, "oxygens_on_one_Si": 15, "O_O_bonds": 0}, "structure_from_the_learned_potentials": {"cell_angstrom": [10.5, 10.5, 29.0], "elements": "O O O O O Si O Si O O O O Si O Si O Si O Si O O O O Si O Si Si Si O Si O O O Si O Si Si O Si Si O O Si O O Si O Si O O O O O O O Si Si O O O O Si O O O O O O Si O O Si O Hf O O O O Hf Hf O O Hf O O Hf O O Hf O Hf O O O O O Hf O Hf O O O O O O O Hf O O O Hf Hf Hf O O Hf O Hf Hf O O O Hf Hf Hf O O O O O O Hf Hf Hf O O Hf O O O O O O Hf O Hg O O O La O Hg O O Hg Hg La O La O O La", "tags": "000101110101011001100000000101101110000000101101110011000101111110111101122221211211221121212222121122221221211221121212221111222112111211111212111111111111111111", "positions_angstrom": [[1.98, 3.914, 7.813], [7.871, 2.614, 7.931], [5.545, 5.747, 6.435], [4.619, 7.538, 9.801], [4.013, 0.08, 5.855], [5.855, 4.128, 13.606], [4.058, 8.281, 12.241], [1.966, 1.735, 11.948], [9.98, 6.447, 5.053], [9.865, 1.08, 12.42], [4.756, 4.007, 8.203], [7.786, 10.425, 11.848], [0.583, 4.335, 8.543], [6.596, 9.351, 10.014], [1.24, 5.852, 11.302], [0.914, 9.46, 8.793], [7.845, 2.907, 6.316], [6.713, 5.433, 13.064], [2.062, 10.482, 9.39], [8.814, 4.104, 5.795], [8.344, 1.584, 5.481], [6.611, 7.559, 8.112], [1.002, 4.284, 5.399], [5.262, 9.753, 6.471], [1.362, 9.98, 6.279], [8.335, 0.04, 6.003], [10.143, 5.045, 5.894], [9.332, 10.482, 11.314], [5.351, 8.254, 5.848], [7.193, 9.15, 16.361], [5.93, 2.931, 12.519], [2.798, 0.661, 8.107], [3.447, 2.376, 11.909], [6.699, 0.331, 10.709], [7.204, 1.596, 9.877], [9.176, 7.733, 5.692], [5.084, 4.227, 6.633], [10.095, 8.07, 6.988], [2.203, 3.553, 6.225], [0.196, 9.522, 7.344], [6.27, 3.27, 6.065], [4.989, 9.603, 8.058], [4.824, 1.722, 12.47], [9.394, 0.018, 7.258], [9.472, 0.693, 9.856], [3.392, 8.08, 10.752], [2.123, 1.965, 5.92], [2.934, 5.391, 14.097], [10.05, 9.072, 11.533], [6.336, 2.572, 18.009], [6.756, 10.362, 6.342], [8.835, 9.25, 5.074], [2.09, 7.154, 10.764], [5.263, 0.644, 11.337], [10.26, 2.956, 8.715], [2.582, 0.539, 6.507], [6.294, 7.138, 6.565], [2.104, 5.531, 12.68], [7.734, 7.048, 5.884], [5.252, 10.231, 19.198], [8.978, 3.067, 10.895], [9.837, 2.727, 12.236], [9.353, 3.23, 13.677], [4.275, 4.528, 13.744], [1.625, 1.069, 10.486], [10.331, 5.324, 7.496], [3.068, 9.536, 10.214], [1.08, 4.965, 9.954], [8.795, 2.177, 9.363], [8.69, 9.093, 15.71], [3.7, 4.014, 5.817], [5.679, 8.518, 9.025], [3.448, 2.144, 18.082], [1.723, 7.456, 22.419], [5.22, 0.773, 23.947], [10.472, 1.087, 22.12], [5.219, 3.58, 23.884], [8.814, 4.948, 19.804], [8.724, 2.206, 22.414], [5.188, 0.887, 17.644], [1.672, 6.85, 16.923], [1.72, 0.774, 23.942], [3.417, 3.194, 19.807], [6.726, 0.186, 16.624], [5.224, 8.834, 23.893], [5.224, 7.457, 22.423], [0.638, 4.12, 17.961], [3.593, 0.056, 16.527], [3.474, 10.122, 23.518], [1.842, 7.661, 20.299], [10.474, 10.124, 23.516], [8.516, 10.228, 19.802], [3.472, 1.088, 22.127], [8.723, 6.021, 23.944], [5.218, 6.02, 23.946], [6.977, 8.865, 21.942], [4.814, 7.072, 16.381], [10.472, 6.34, 22.124], [2.326, 5.101, 17.314], [5.266, 7.814, 20.376], [1.721, 6.02, 23.94], [3.472, 6.34, 22.124], [1.719, 3.581, 23.879], [6.972, 6.341, 22.131], [0.795, 1.771, 16.226], [3.466, 3.61, 21.929], [10.47, 4.87, 23.509], [5.279, 2.556, 20.359], [10.472, 8.861, 21.938], [3.028, 4.936, 19.179], [1.98, 0.684, 17.47], [3.468, 4.87, 23.51], [5.221, 2.206, 22.418], [8.842, 2.415, 20.166], [6.445, 3.663, 15.022], [6.974, 10.123, 23.522], [4.67, 0.958, 13.856], [1.721, 2.205, 22.411], [0.149, 7.936, 16.223], [1.726, 8.832, 23.888], [8.721, 3.582, 23.883], [10.467, 3.611, 21.926], [6.306, 4.302, 16.883], [6.952, 9.13, 19.832], [8.007, 6.354, 18.445], [9.7, 7.185, 17.841], [6.97, 3.614, 21.931], [6.973, 1.091, 22.133], [8.724, 8.833, 23.896], [2.25, 10.196, 19.229], [5.928, 8.533, 15.471], [6.971, 4.871, 23.515], [7.068, 3.451, 19.796], [3.491, 8.623, 19.696], [8.338, 7.548, 20.169], [8.727, 0.774, 23.944], [10.321, 3.689, 19.778], [1.07, 9.064, 14.734], [8.328, 4.514, 17.198], [0.526, 9.732, 17.243], [1.586, 2.537, 20.278], [3.481, 8.864, 21.937], [6.344, 5.066, 18.994], [8.724, 7.46, 22.424], [1.86, 0.688, 13.181], [9.856, 7.827, 13.167], [9.94, 6.575, 14.855], [10.194, 6.034, 11.761], [4.34, 5.062, 16.738], [3.359, 9.696, 14.223], [3.978, 7.878, 17.904], [5.501, 6.945, 12.655], [6.637, 6.294, 16.713], [0.937, 3.004, 12.075], [6.301, 4.633, 9.417], [8.346, 5.502, 10.756], [9.973, 4.346, 15.564], [1.996, 4.681, 15.23], [10.412, 8.999, 19.493], [7.192, 8.419, 17.883], [3.574, 6.824, 14.677], [10.254, 0.443, 14.775]]}, "structure_after_r2SCAN": {"cell_angstrom": [10.5, 10.5, 29.0], "elements": "O O O O O Si O Si O O O O Si O Si O Si O Si O O O O Si O Si Si Si O Si O O O Si O Si Si O Si Si O O Si O O Si O Si O O O O O O O Si Si O O O O Si O O O O O O Si O O Si O Hf O O O O Hf Hf O O Hf O O Hf O O Hf O Hf O O O O O Hf O Hf O O O O O O O Hf O O O Hf Hf Hf O O Hf O Hf Hf O O O Hf Hf Hf O O O O O O Hf Hf Hf O O Hf O O O O O O Hf O Hg O O O La O Hg O O Hg Hg La O La O O La", "tags": "000101110101011001100000000101101110000000101101110011000101111110111101122221211211221121212222121122221221211221121212221111222112111211111212111111111111111111", "positions_angstrom": [[1.98, 3.914, 7.813], [7.871, 2.614, 7.931], [5.545, 5.747, 6.435], [4.632, 7.619, 9.843], [4.013, 0.08, 5.855], [5.717, 4.344, 13.516], [3.99, 8.479, 12.255], [1.994, 1.87, 11.775], [9.98, 6.447, 5.053], [9.867, 1.17, 12.433], [4.756, 4.007, 8.203], [7.953, 10.285, 11.816], [0.583, 4.335, 8.543], [6.607, 9.377, 10.023], [1.228, 6.032, 11.211], [0.914, 9.46, 8.793], [7.845, 2.907, 6.316], [6.634, 5.639, 13.076], [2.024, 10.531, 9.365], [8.814, 4.104, 5.795], [8.344, 1.584, 5.481], [6.611, 7.559, 8.112], [1.002, 4.284, 5.399], [5.262, 9.753, 6.471], [1.362, 9.98, 6.279], [8.335, 0.04, 6.003], [10.143, 5.045, 5.894], [9.471, 10.578, 11.269], [5.351, 8.254, 5.848], [6.692, 9.547, 16.253], [5.847, 3.21, 12.369], [2.798, 0.661, 8.107], [3.489, 2.469, 11.633], [6.791, 0.317, 10.764], [7.257, 1.603, 9.952], [9.176, 7.733, 5.692], [5.084, 4.227, 6.633], [10.095, 8.07, 6.988], [2.203, 3.553, 6.225], [0.196, 9.522, 7.344], [6.27, 3.27, 6.065], [4.989, 9.603, 8.058], [4.831, 1.923, 12.373], [9.394, 0.018, 7.258], [9.51, 0.758, 9.821], [3.415, 8.227, 10.746], [2.123, 1.965, 5.92], [2.782, 5.608, 14.062], [10.408, 9.238, 11.307], [6.011, 3.009, 17.866], [6.756, 10.362, 6.342], [8.835, 9.25, 5.074], [2.13, 7.265, 10.678], [5.428, 0.677, 11.523], [10.26, 2.956, 8.715], [2.582, 0.539, 6.507], [6.294, 7.138, 6.565], [1.917, 5.716, 12.657], [7.734, 7.048, 5.884], [4.773, 10.698, 19.01], [8.989, 3.159, 10.869], [9.85, 2.816, 12.196], [9.297, 3.301, 13.632], [4.135, 4.776, 13.66], [1.542, 1.194, 10.363], [10.331, 5.324, 7.496], [3.068, 9.683, 10.239], [0.959, 5.05, 9.973], [8.798, 2.233, 9.349], [8.182, 9.42, 15.611], [3.7, 4.014, 5.817], [5.703, 8.542, 9.021], [3.028, 2.61, 17.921], [1.29, 7.968, 22.241], [4.787, 1.285, 23.769], [10.039, 1.598, 21.942], [4.786, 4.092, 23.707], [8.44, 5.446, 19.655], [8.29, 2.718, 22.236], [4.803, 1.398, 17.5], [1.195, 7.254, 16.664], [1.287, 1.285, 23.764], [2.998, 3.674, 19.663], [6.357, 0.617, 16.502], [4.791, 9.345, 23.715], [4.79, 7.969, 22.246], [0.371, 4.617, 17.825], [3.236, 0.583, 16.353], [3.04, 10.634, 23.34], [1.408, 8.176, 20.1], [10.041, 10.636, 23.338], [8.054, 10.702, 19.373], [3.039, 1.599, 21.949], [8.29, 6.532, 23.766], [4.785, 6.531, 23.769], [6.543, 9.377, 21.764], [4.544, 7.415, 16.299], [10.039, 6.851, 21.947], [2.055, 5.614, 17.217], [4.816, 8.296, 20.183], [1.288, 6.532, 23.762], [3.039, 6.852, 21.946], [1.286, 4.092, 23.702], [6.539, 6.853, 21.954], [0.144, 2.253, 16.2], [3.033, 4.122, 21.752], [10.037, 5.381, 23.331], [4.86, 3.041, 20.165], [10.039, 9.372, 21.761], [2.723, 5.446, 19.072], [1.586, 1.188, 17.25], [3.035, 5.382, 23.333], [4.788, 2.717, 22.24], [8.422, 2.903, 19.99], [6.262, 3.81, 14.929], [6.541, 10.635, 23.345], [4.602, 1.366, 13.847], [1.288, 2.717, 22.233], [-0.318, 8.32, 16.044], [1.292, 9.343, 23.71], [8.288, 4.093, 23.705], [10.034, 4.123, 21.748], [6.058, 4.686, 16.689], [6.505, 9.604, 19.673], [7.61, 6.8, 18.325], [9.247, 7.717, 17.65], [6.537, 4.126, 21.754], [6.539, 1.603, 21.955], [8.291, 9.344, 23.718], [1.729, 10.644, 18.914], [5.456, 8.993, 15.299], [6.537, 5.382, 23.338], [6.66, 3.935, 19.655], [3.071, 9.079, 19.494], [7.914, 8.056, 19.983], [8.294, 1.286, 23.766], [9.916, 4.153, 19.616], [0.186, 9.404, 14.249], [8.068, 4.911, 17.06], [0.242, 10.162, 16.666], [1.156, 3.014, 20.101], [3.048, 9.375, 21.759], [5.987, 5.532, 18.76], [8.29, 7.971, 22.246], [1.958, 0.793, 12.965], [10.198, 8.042, 12.886], [9.872, 6.901, 14.49], [10.149, 6.473, 11.593], [4.086, 5.429, 16.635], [3.349, 10.066, 14.175], [3.498, 8.2, 17.723], [5.451, 7.193, 12.741], [6.4, 6.673, 16.418], [0.943, 3.114, 12.026], [6.244, 4.639, 9.414], [8.224, 5.656, 10.679], [9.791, 4.601, 15.542], [1.817, 4.927, 15.19], [9.97, 9.497, 19.346], [6.571, 8.768, 17.726], [3.325, 7.079, 14.612], [9.389, 0.922, 14.878]]}, "run_times": ["melt and quench of 2 cells with the learned potential PET-MAD, 64 runs (162 atoms): 2,483 to 5,645 s each on 4 vCPUs (AMD EPYC, Intel Xeon).", "r²SCAN relaxation, 117 runs (162 atoms): 129 to 1,489 s each on 16 vCPUs (AMD EPYC, Intel Xeon).", "HSE06 single point, 3 runs (162 atoms): 426 to 849 s each on 16 vCPUs (AMD EPYC, Intel Xeon)."]}